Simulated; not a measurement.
{"series": "Capture at the (+3/+2) level of interstitial Mo, in several hosts", "what_changes": "the host", "about": "These values are gathered from the members' own records, and the series may have further members that aren't given here. A pair of members is compared in the methods that have both. The methods disagree on it if two put it in opposite orders, each by more than any stated margin, and it's otherwise too close to tell if one is within that margin. Signs are counted likewise. A percentage is null where the mean size is within the margin. Agreement between methods doesn't show that they're right.", "quantities": [{"quantity": "the level above the valence band, in eV", "methods_and_checks": ["DFT, in supercells of 120 to 224 sites, with the screened hybrid HSE06, r²SCAN with 1/ε∞ of exact exchange (DD-r²SCAN), the middle-range hybrid HISS and plain r²SCAN. Each has its own band edges and its own curves, along the line between the two charges' minima. A small v is a vacancy. HSE06's levels passed their lab check, missing 55 measured ones, mostly in Si, Ge and GaN, by 0.13 eV on average (10% of the gap), while HISS's and r²SCAN's failed it. HSE06's differences within a host missed by 0.14 eV, nearly their own mean size, its only three in oxides were about 0.4 eV too shallow, and no gate oxide or silicon nitride was checked."], "members": [{"member": "Mo_i in 4H-SiC", "note": "Its own record has further notes.", "HSE06": 0.36, "DD-r²SCAN": 0.51, "HISS": 0.61, "r²SCAN": 0.06}, {"member": "Mo_i in wurtzite GaN", "HSE06": 1.56, "DD-r²SCAN": 1.83, "HISS": 1.96, "r²SCAN": 1.02}, {"member": "Mo_i in α-Al₂O₃", "note": "Its own record has further notes. The search for starts, in HSE06 or r²SCAN, met a state well under its own lowest Mo_i(+3), at this charge or another, in which the host had rearranged further or another defect had formed. That state wasn't taken as a start.", "HSE06": 2.9, "DD-r²SCAN": 4.03, "HISS": 3.58, "r²SCAN": 2.15}], "agreement": {"margin": 0.03, "all methods": {"on_each_member's_sign": {"agree": 3, "disagree": 0}, "on_each_pair's_order": {"agree": 3, "disagree": 0}}, "DD-r²SCAN against HSE06": {"on_each_member's_sign": {"agree": 3, "disagree": 0}, "on_each_pair's_order": {"agree": 3, "disagree": 0}, "mean_difference": 0.517, "mean_absolute_difference_as_percent_of_the_mean_size": 32.2, "mean_absolute_difference_in_changes_between_members_as_percent_of_their_mean_size": 38.6}, "HISS against HSE06": {"on_each_member's_sign": {"agree": 3, "disagree": 0}, "on_each_pair's_order": {"agree": 3, "disagree": 0}, "mean_difference": 0.443, "mean_absolute_difference_as_percent_of_the_mean_size": 27.6, "mean_absolute_difference_in_changes_between_members_as_percent_of_their_mean_size": 16.9}, "r²SCAN against HSE06": {"on_each_member's_sign": {"agree": 3, "disagree": 0}, "on_each_pair's_order": {"agree": 3, "disagree": 0}, "mean_difference": -0.53, "mean_absolute_difference_as_percent_of_the_mean_size": 33.0, "mean_absolute_difference_in_changes_between_members_as_percent_of_their_mean_size": 17.7}}}, {"quantity": "the mean of the two charges' relaxation energies, in eV", "methods_and_checks": ["DFT, in supercells of 120 to 224 sites, with the screened hybrid HSE06, r²SCAN with 1/ε∞ of exact exchange (DD-r²SCAN), the middle-range hybrid HISS and plain r²SCAN. Each has its own band edges and its own curves, along the line between the two charges' minima. A small v is a vacancy. These missed their lab check: 20 in HSE06, mostly in GaN, were too large by 0.17 eV on average (53% of their mean), as an offset and not a factor, though changes within a host were good to 28%."], "members": [{"member": "Mo_i in 4H-SiC", "note": "Its own record has further notes.", "HSE06": 0.34, "DD-r²SCAN": 0.34, "HISS": 0.37, "r²SCAN": 0.31}, {"member": "Mo_i in wurtzite GaN", "HSE06": 0.71, "DD-r²SCAN": 0.75, "HISS": 0.77, "r²SCAN": 0.72}, {"member": "Mo_i in α-Al₂O₃", "note": "Its own record has further notes.", "HSE06": 1.37, "DD-r²SCAN": 1.46, "HISS": 1.45}]}, {"quantity": "the classical barrier to capturing a hole, in eV, where the level is in the gap and the curves give one under 2.5", "methods_and_checks": ["DFT, in supercells of 120 to 224 sites, with the screened hybrid HSE06, r²SCAN with 1/ε∞ of exact exchange (DD-r²SCAN), the middle-range hybrid HISS and plain r²SCAN. Each has its own band edges and its own curves, along the line between the two charges' minima. A small v is a vacancy. These missed their lab check: half of 16 in HSE06 were 0.12 to 2.3 eV where the measured activation energy is under 0.09, so a high one doesn't show that the real capture is slow."], "members": [{"member": "Mo_i in 4H-SiC", "note": "Its own record has further notes.", "HSE06": 0.0, "DD-r²SCAN": 0.03, "HISS": 0.04, "r²SCAN": 0.05}, {"member": "Mo_i in wurtzite GaN", "r²SCAN": 0.03}, {"member": "Mo_i in α-Al₂O₃", "note": "Its own record has further notes."}]}]}